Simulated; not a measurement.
{"formula": "CaPd(BO3)2", "space_group": "R-3", "property": "relaxed structure and formation energy", "method": {"name": "r²SCAN", "program": "dft", "known_error": "On oxides and halides in our tests, it missed measured formation enthalpies by 0.07 eV per atom and volumes by 1% on average. Its competing phases and elements may have used any of our builds. Put on one zero, their energies agreed within 0.13 meV per atom in nine of ten, but about one magnetic run in fifty ended in another state."}, "notes": ["A learned potential took the relaxation's first steps, and DFT finished it. No distortion of lower symmetry was looked for, except any that an order of spins or orbitals brings, so the crystal may be unstable against one.", "The hull is built from a list of measured and predicted phases of these elements, in the same method. Most of those were relaxed by a learned potential and then loosely by DFT, which in a few left the potential's cell as it was.", "In our tests the cohesive energies of 22 transition metals missed by 0.4 eV per atom on average, and a compound carries its elements' errors in proportion.", "Our list of phases has no other structure of this formula, so none was compared.", "In our tests on compounds of Rh, Ir, Pd, Pt or Au with oxygen or a halogen, the gap in r²SCAN was typically 30 to 50% narrower than HSE06's, which may itself be too wide."], "values": {"formation_energy_eV_per_atom": -2.177, "energy_above_hull_meV_per_atom": 20, "cohesive_energy_eV_per_atom": 5.74, "band_gap_eV": 2.14, "gap_is_direct": false, "least_direct_gap_eV": 2.29, "density_g_per_cm3": 4.16, "volume_Å3_per_atom": 10.55, "magnetic_order": "none", "dimensions_of_bonding": 3, "is_polar": false, "nearest_neighbours_Å": {"B–O": 1.37, "Pd–O": 2.0, "Ca–O": 2.35}, "neighbours": {"Ca": "6 O at 2.35 Å [CaO₆ octahedron, angles 83 to 97°]", "Pd": "6 O at 2.00 Å [PdO₆ octahedron]", "B": "3 O at 1.37 Å", "O": "1 B at 1.37 Å, 1 Pd at 2.00 Å (B–O–Pd 122°) and 1 Ca at 2.35 Å"}, "shortest_distances_of_other_pairs_Å": {"Ca–Pd": 3.84}, "lowest_mixture_of_other_formulas": [{"formula": "Ca2B6O11", "space_group": "P2_1/c", "share_of_atoms": 0.633, "formation_energy_eV_per_atom": -2.857, "structure_is_from": "the Materials Project"}, {"formula": "CaPd3O6", "space_group": "Cmmm", "share_of_atoms": 0.333, "formation_energy_eV_per_atom": -1.16, "structure_is_from": "OQMD"}, {"formula": "O2", "space_group": "C2/m", "share_of_atoms": 0.033, "formation_energy_eV_per_atom": -0.028, "structure_is_from": "the Materials Project"}], "energy_above_that_mixture_meV_per_atom": 20}, "structure": {"cell": {"a": 4.777, "c": 16.016}, "sites": [["Ca", "3a", 0, 0, 0], ["Pd", "3b", 0, 0, 0.5], ["B", "6c", 0, 0, 0.2341], ["O", "18f", 0.0274, 0.2999, 0.2393]], "relaxed_in": "r²SCAN", "before_relaxation": {"source": "a calculated one from the Open Quantum Materials Database", "space_group": "R-3", "cell": {"a": 4.817, "c": 15.784}, "sites": [["Ca", "3a", 0, 0, 0], ["Pd", "3b", 0, 0, 0.5], ["B", "6c", 0, 0, 0.2353], ["O", "18f", 0.0272, 0.2986, 0.2407]]}}, "notes_on_the_results": {"notes": ["Through its 6 O, Ca shares corners with 6 Pd and 6 B. Through its 6 O, Pd shares corners with 6 Ca and 6 B. Through its 3 O, B shares corners with 3 Ca and 3 Pd.", "The formation energy is relative to fcc Ca, fcc Pd (ferromagnetic in r²SCAN, unlike the real metal; the moments lower that metal by about 10 meV per Pd atom), α-rhombohedral B and O₂ molecules.", "No moments survive from a start with parallel spins.", "The band gap is indirect, from a point near k = (0.49, −0.17, 0.72) to a point near k = (0.03, 0.39, 0.78). The least direct gap lies at a point near k = (0.14, 0.38, 1.05). Here k is in the reciprocal axes of the conventional cell."]}, "run_times": {"relaxation_and_ground_state": ["The learned potential PET-MAD, first guess at the structure, which DFT may not use (10 atoms): 13 s on 4 vCPUs (Intel Xeon).", "r²SCAN single point, 2 runs (10 atoms): 7 s (98 k-points, spin-polarised) and 8 s (432 k-points) on 4 vCPUs (AMD EPYC).", "r²SCAN relaxation (10 atoms, 98 k-points, 5 steps): 8 s on 4 vCPUs (AMD EPYC).", "r²SCAN single point with band energies, 3 runs (10 atoms, 98 k-points): from 7 s (bands at 19 k-points) to 14 s (bands at 139 k-points) on 4 vCPUs (AMD EPYC), summing to 31 s.", "Together these used 4.5 vCPU-minutes."]}}